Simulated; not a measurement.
{"formula": "Ag2HgSnTe3S", "space_group": "Cm", "property": "point defect", "of": {"defect": "interstitial H"}, "method": {"name": "HSE06 supercell at one k-point, with the atoms held where r²SCAN+rVV10 left them after a search in PBEsol, and corrected for its size", "program": "VASP 6.6.1, with our DFT code for the band gap and the permittivities, and pydefect 0.10.1 for the correction", "known_error": "Hydrogen's levels were 0.09 eV from measured ones on average in eight semiconductors."}, "notes": ["Charges from +1 to −1 were calculated, in a supercell of 48 atoms whose images lie 11.8 Å apart. There, at one mean-value k-point, away from Γ, VASP relaxed twelve defect structures with PBEsol, and then, with r²SCAN+rVV10, the best at each charge that the defect held. A relaxation stops, often at its first step in the second functional, once it is predicted to gain under 4 meV more in the first or 8 meV in the second, and that gain is counted. One that runs out of steps may have up to 50 meV left. The size correction (after Kumagai and Oba) uses a static permittivity of 12.9 to 16.4 by axis, from our DFT code's perturbation theory with r²SCAN. That functional gives this crystal a direct gap of only 0.28 eV, so the permittivity is a rough one, from a coarse k-mesh that avoids the points of high symmetry.", "Only its likeliest places were calculated, so a lower one may have been missed. Only the nearest neighbours are listed, so longer bonds may be left out.", "A shallow level's depth isn't the hybrid's own, since the model takes its mass and permittivity from the study in r²SCAN.", "The remaining notes are on the crystal's structure and ground state.", "The ground state's two gaps alone don't show whether spin–orbit coupling has inverted the bands.", "r²SCAN+rVV10 puts Cu's and Ag's filled d levels too high, so such a compound's gap is typically 0.6 to 1.1 eV too narrow, and can close."], "caution": "Some of these results are doubtful; see the notes after them.", "structure": {"cell": {"a": 8.739, "b": 8.94, "c": 7.628, "beta": 124.69}, "sites": [["Ag", "4b", 0, 0.219, 0], ["Hg", "2a", 0.5279, 0, 0.4713], ["Sn", "2a", 0.0243, 0, 0.4622], ["Te", "2a", 0.6351, 0, 0.1879], ["Te", "4b", 0.1214, 0.2446, 0.7298], ["S", "2a", 0.1451, 0, 0.2423]], "relaxed_in": "r²SCAN+rVV10", "starting_structure": "a calculated one from the Open Quantum Materials Database"}, "values": {"host_band_gap_eV": 0.55, "stable_charges": [1, 0], "transition_levels": [{"charges": "+1/0", "above_valence_band_eV": 0.55, "below_conduction_band_eV": 0.0, "kind": "shallow donor"}]}, "ground_state": {"method": "r²SCAN+rVV10", "program": "our DFT code", "energy_above_hull_meV_per_atom": 46, "magnetic_order": "none"}, "notes_on_the_results": {"notes": ["VASP then ran HSE06 on two of the defect's structures and on the perfect cell, with the atoms held. Those are the states that were stable in r²SCAN or might become so, and the hybrid hasn't tested any other charge. The valence-band top is the perfect cell's highest level, moved by r²SCAN's step from its k-point to the true top, and the gap of 0.6 eV is HSE06's by our DFT code. These values leave out spin–orbit coupling, which narrows the ground state's gap by 0.10 eV.", "As the Fermi level rises through the gap, the defect's charge goes from +1 to 0. (+1/0) is shallow: no deeper state of its electron was found, and a hydrogen-like model with a calculated band mass of 0.12 free-electron masses binds it by under 0.01 eV. No negative state was found to be stable in the gap.", "Counting from the valence-band top, the study from r²SCAN+rVV10's energies, in the same gap, has (+1/0) shallow, under 0.01 eV from the conduction-band bottom by a hydrogen-like model.", "At a charge of +1, it has 1 S at 1.38 Å, and one Hg atom has moved 0.8 Å away from it.", "In HSE06 some of the charge is in a band at a charge of 0, so that state is left out.", "These further numbers aren't settled. A state at a charge of 0 isn't counted, since some of the charge is in a band. If it is counted, then by HSE06's own states, at +1 and 0, (+1/0) lies 0.44 eV inside the conduction band. The energy of so spread an electron depends on the cell. At its one k-point, the perfect crystal's lowest empty level lies 0.58 eV above the conduction-band bottom, and the electron gains up to 0.09 eV by exchange with itself."]}, "run_times": {"this_property": ["Our DFT code, r²SCAN single point, 2 runs (8 atoms): 10 s (36 k-points) and 34 s (144 k-points) on 4 vCPUs (Intel Xeon).", "Our DFT code, r²SCAN single point with band energies (8 atoms, 100 k-points, bands at 147 k-points): 38 s on 16 vCPUs (Intel Xeon).", "Our DFT code, r²SCAN single point with band energies, 3 runs (8 atoms, 100 k-points): from 17 s (bands at 15 k-points) to 20 s (bands at 20 k-points) on 4 vCPUs, summing to 56 s.", "Our DFT code, HSE06 single point with band energies, 2 runs (8 atoms, 75 k-points): 3.3 min (bands at 5 k-points) and 3.8 min (bands at 4 k-points) on 16 vCPUs (AMD EPYC).", "Our DFT code, HSE06 single point (8 atoms, 75 k-points): 2.4 min on 16 vCPUs (AMD EPYC).", "Our DFT code, r²SCAN single point with band energies (8 atoms, 75 k-points, bands at 4 k-points): 21 s on 4 vCPUs (AMD EPYC).", "Our DFT code, r²SCAN DFPT permittivity and Born charges with their ground state (8 atoms, 32 k-points): 2.2 min on 16 vCPUs (AMD EPYC).", "Our DFT code, r²SCAN DFPT Γ-point phonons with their ground state (8 atoms, 32 k-points): 12 min on 16 vCPUs (AMD EPYC).", "pydefect, finite-size charge corrections, 13 runs: 1 to 2 s each on 4 vCPUs, summing to 24 s.", "Its runs, timed or not, include those on the perfect crystal, and the semilocal search for the defect's structures."]}}